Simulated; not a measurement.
{"formula": "Fr2AgGa3F12", "space_group": "R-3m", "property": "spin–orbit splittings at the band edges", "method": {"name": "r²SCAN with spin–orbit coupling", "program": "dft", "known_error": "In our tests on 11 semiconductors with no atom heavier than tellurium, r²SCAN's split-off energies were typically 5% under the measured ones (in Carrier and Wei, arXiv:cond-mat/0403409), while its gaps are usually too narrow, and its spin splittings have had only one test against measurement (Sakano et al., arXiv:1205.3005)."}, "notes": ["The bands, and so the gap, were made self-consistent with spin–orbit coupling, with no atom moved.", "The crystal has an inversion, which with time reversal keeps every level twofold, so no band's spins are split.", "The remaining notes are on the crystal's structure and ground state.", "Nearly all the compounds of Fr from which the hull is built are copies of like elements' compounds, so a missing competing phase is likelier than usual.", "r²SCAN puts Cu's and Ag's filled d levels too high, so such a compound's gap is typically 1 to 2 eV too narrow, and can close."], "values": {"r²SCAN_gap_without_the_coupling_eV": 3.2, "r²SCAN_gap_with_the_coupling_eV": 3.12, "valence_top_at": "Γ", "conduction_bottom_at": "Γ", "valence_spin_splitting_meV": 0, "valence_spin_splitting_coefficient_α_eV_Å": 0, "conduction_spin_splitting_meV": 0, "conduction_spin_splitting_coefficient_α_eV_Å": 0}, "structure": {"cell": {"a": 7.369, "c": 18.659}, "sites": [["Fr", "6c", 0, 0, 0.3829], ["Ag", "3a", 0, 0, 0], ["Ga", "9d", 0.5, 0, 0.5], ["F", "18h", 0.1269, 0.8731, 0.1671], ["F", "18h", 0.1678, 0.8322, 0.735]], "relaxed_in": "r²SCAN", "starting_structure": "a guess, made by putting other elements into another crystal's structure, with its cell estimated from like compounds, by learned potentials and a fit to DFT's volumes"}, "ground_state": {"method": "r²SCAN", "program": "dft", "energy_above_hull_meV_per_atom": 0, "magnetic_order": "none"}, "notes_on_the_results": {"notes": ["Without the coupling, neither edge is a threefold level that lies clear of the other bands, so no split-off energy is given."]}, "run_times": {"this_property": ["r²SCAN+SOC single point with band energies (18 atoms, 3×3×3 k-mesh, with a search for the band edges over many further k-points): 2.7 min on 16 vCPUs (Intel Xeon)."]}}